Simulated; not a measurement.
{"formula": "Sc6Pt2O", "space_group": "P2_1/c", "property": "plasma frequency and Fermi velocity", "method": {"name": "r²SCAN", "program": "The DFT code and BoltzTraP2 26.3.1", "known_error": "In our tests on 28 metals, its plasma frequencies missed the measured ones by 13% in the median and were mostly too high, most of all in the magnets Fe and FeSn, at 1.7 and 2.6 times the measured."}, "notes": ["BoltzTraP2 interpolated the bands from 1260 irreducible k-points. The sums over the Fermi surface are at 300 K, without spin–orbit coupling. The plasma frequency is Drude's, unscreened. All electrons are taken to have one mean free path λ, which isn't calculated. Correlations that make electrons heavier are left out."], "caution": "Some of these results are doubtful; see the notes after them.", "values": {"plasma_frequency_eV": 1.18, "rms_fermi_velocity_1e5_m_per_s": 1.92, "resistivity_times_mean_free_path_1e-16_ohm_m2": 71.7, "lowest_plasma_frequency_eV": 0.89, "highest_plasma_frequency_eV": 1.39, "resistivity_times_mean_free_path_along_best_axis_1e-16_ohm_m2": 53.5, "resistivity_times_mean_free_path_along_worst_axis_1e-16_ohm_m2": 112}, "structure": {"cell": {"a": 5.919, "b": 8.177, "c": 8.292, "beta": 123.9}, "sites": [["Sc", "4e", 0.1823, 0.0349, 0.3231], ["Sc", "4e", 0.2216, 0.741, 0.5649], ["Sc", "4e", 0.3447, 0.1353, 0.0321], ["Pt", "4e", 0.2693, 0.0725, 0.6818], ["O", "2a", 0, 0, 0]], "relaxed_in": "r²SCAN", "starting_structure": "a calculated one from the Alexandria database"}, "ground_state": {"method": "r²SCAN", "program": "dft", "energy_above_hull_meV_per_atom": 38, "magnetic_order": "none"}, "notes_on_the_results": {"notes": ["The plasma frequency is 1.39 eV at 17° from the normal to the ab plane, 1.21 along b and 0.89 at 17° from a, with a root mean square of 1.18. On their own k-mesh, these sums have 0.27 states per eV and atom at the Fermi level.", "The resistivity times λ is 53.5 × 10⁻¹⁶ Ω m² at 16° from the normal to the ab plane, 70.5 along b and 112 at 16° from a, with a harmonic mean of 71.7.", "In this method it has few carriers, whose number rests on a slight overlap of the bands, so these figures are only rough."]}, "run_times": {"this_property": ["r²SCAN single point with band energies, 8 runs (18 atoms, 144 k-points): from 26 s (bands at 195 k-points) to 48 s (bands at 630 k-points) on 16 vCPUs, summing to 5.2 min.", "BoltzTraP2, band interpolation and Boltzmann transport, 4 runs (18 atoms, 9 bands): from 4 s (73 irreducible k-points) to 10 s (1,260 irreducible k-points) on 4 vCPUs (AMD EPYC), summing to 24 s.", "Together these used 85 vCPU-minutes."]}}